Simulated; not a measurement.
{"formula": "Ni8Ir2Ge", "space_group": "C2/m", "property": "band gap", "method": {"name": "HSE06, without phonons or spin–orbit coupling", "program": "dft", "known_error": "In our tests HSE06 closed several narrow gaps, of up to 0.3 eV, and an optical one of 0.75 eV. A zero can also be false where the real crystal has a lower symmetry."}, "notes": ["The remaining notes are on the crystal's structure and ground state.", "r²SCAN can give a metal moments that are too large, or that the real one lacks, and can choose the wrong order."], "structure": {"cell": {"a": 12.872, "b": 3.584, "c": 5.687, "beta": 105.86}, "sites": [["Ni", "4i", 0.0877, 0, 0.4497], ["Ni", "4i", 0.1808, 0, 0.9145], ["Ni", "4i", 0.3672, 0, 0.8221], ["Ni", "4i", 0.4548, 0, 0.2744], ["Ir", "4i", 0.2763, 0, 0.3603], ["Ge", "2a", 0, 0, 0]], "relaxed_in": "r²SCAN", "starting_structure": "a calculated one from the Alexandria database"}, "values": {"band_gap_eV": 0.0}, "ground_state": {"method": "r²SCAN", "program": "dft", "energy_above_hull_meV_per_atom": 40, "band_gap_eV": 0.0, "band_gap_with_spin_orbit_eV": 0.0, "magnetic_order": "ferromagnetic"}, "notes_on_the_results": {"notes": ["Neither spin has a gap at the Fermi level in HSE06."]}, "run_times": {"this_property": ["HSE06 single point with band energies (11 atoms, 135 k-points, bands at 16 k-points, spin-polarised): 1.9 min on 16 vCPUs (AMD EPYC).", "HSE06 single point (11 atoms, 135 k-points, spin-polarised): 99 s on 16 vCPUs (AMD EPYC).", "Together these used 56 vCPU-minutes."]}}